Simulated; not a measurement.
{"formula": "Cs3K3HgF8", "space_group": "R-3m", "property": "relaxed structure and formation energy", "method": {"name": "r²SCAN", "program": "dft", "known_error": "On oxides and halides in our tests, it missed measured formation enthalpies by 0.07 eV per atom and volumes by 1% on average. Its competing phases and elements may have used any of our builds. Put on one zero, their energies agreed within 0.13 meV per atom in nine of ten, but about one magnetic run in fifty ended in another state."}, "notes": ["A learned potential took the relaxation's first steps, and DFT finished it. No distortion of lower symmetry was looked for, except any that an order of spins or orbitals brings, so the crystal may be unstable against one.", "The values with spin–orbit coupling rest on a further run, with no atom moved. All the others leave it out.", "The hull is built from a list of measured and predicted phases of these elements, in the same method. Most of those were relaxed by a learned potential and then loosely by DFT, which in a few left the potential's cell as it was.", "A label such as F1 counts that element's sites, in the structure's order.", "The formation energy is relative to bcc Cs, bcc K, solid Hg and F₂ molecules.", "Our list of phases has no other structure of this formula, so none was compared.", "The gap of a halide in r²SCAN is typically 25 to 35% too narrow, by our tests.", "With spin–orbit coupling a gap in r²SCAN is usually too narrow, so it needn't be nearer the real one than the gap without."], "structure": {"cell": {"a": 7.767, "c": 20.067}, "sites": [["Cs", "9d", 0.5, 0, 0.5], ["K", "9e", 0.5, 0, 0], ["Hg", "3a", 0, 0, 0], ["F", "6c", 0, 0, 0.2614], ["F", "18h", 0.1462, 0.8538, 0.0633]], "relaxed_in": "r²SCAN", "before_relaxation": {"source": "a calculated one from the Alexandria database", "space_group": "R-3m", "cell": {"a": 7.893, "c": 20.361}, "sites": [["Cs", "9d", 0.5, 0, 0.5], ["K", "9e", 0.5, 0, 0], ["Hg", "3a", 0, 0, 0], ["F", "6c", 0, 0, 0.2604], ["F", "18h", 0.1462, 0.8538, 0.0642]]}}, "values": {"formation_energy_eV_per_atom": -2.64, "energy_above_hull_meV_per_atom": 37, "cohesive_energy_eV_per_atom": 3.45, "band_gap_eV": 3.9, "gap_is_direct": false, "least_direct_gap_eV": 3.93, "density_g_per_cm3": 4.13, "volume_Å3_per_atom": 23.3, "magnetic_order": "none", "formation_energy_with_spin_orbit_eV_per_atom": -2.636, "band_gap_with_spin_orbit_eV": 3.78, "least_direct_gap_with_spin_orbit_eV": 3.82, "dimensions_of_bonding": 3, "is_polar": false, "nearest_neighbours_Å": {"Hg–F": 2.34, "K–F": 2.67, "Cs–F": 2.94}, "neighbours": {"Cs": "6 F (2 at 2.94 and 4 at 2.96 Å) [CsF₆ octahedron, angles 70 to 110°]", "K": "6 F (2 at 2.67 and 4 at 2.71 Å) [KF₆ octahedron, angles 73 to 107°]", "Hg": "6 F at 2.34 Å [HgF₆ octahedron, angles 87 to 93°]", "F1": "3 K at 2.67 Å and 3 Cs at 2.94 Å", "F2": "1 Hg at 2.34 Å, 2 K at 2.71 Å and 2 Cs at 2.96 Å"}, "shortest_distances_of_other_pairs_Å": {"Cs–Cs": 3.88, "K–K": 3.88, "K–Hg": 3.88}, "lowest_mixture_of_other_formulas": [{"formula": "Cs2HgF4", "space_group": "I4/mmm", "share_of_atoms": 0.467, "formation_energy_eV_per_atom": -2.41, "structure_is_from": "the Materials Project"}, {"formula": "KF", "space_group": "Fm-3m", "share_of_atoms": 0.4, "formation_energy_eV_per_atom": -2.929, "structure_is_from": "the Materials Project"}, {"formula": "CsF", "space_group": "Fm-3m", "share_of_atoms": 0.133, "formation_energy_eV_per_atom": -2.856, "structure_is_from": "the Materials Project"}], "energy_above_that_mixture_meV_per_atom": 37}, "notes_on_the_results": {"notes": ["No moments survive from a start with parallel spins.", "The band gap is indirect, from the zone-boundary point k = (0, 0, 1.5) to Γ. The least direct gap lies at Γ. Here k is in the reciprocal axes of the conventional cell."]}, "run_times": {"relaxation_and_ground_state": ["The learned potential PET-MAD, first guess at the structure, which DFT may not use (15 atoms): 10 s on 4 vCPUs (AMD EPYC).", "r²SCAN single point, 3 runs (15 atoms): from 10 s (3×3×3 k-mesh, spin-polarised) to 14 s (5×5×5 k-mesh) on 4 vCPUs (Intel Xeon), summing to 34 s.", "r²SCAN relaxation (15 atoms, 3×3×3 k-mesh, 4 steps): 12 s on 4 vCPUs (Intel Xeon).", "r²SCAN single point with band energies, 2 runs (15 atoms, 3×3×3 k-mesh): 7 s (bands at 6 k-points) and 14 s (bands at 39 k-points) on 4 vCPUs.", "r²SCAN+SOC single point with band energies, 2 runs (15 atoms, 16 k-points): 8 s (with a search for the band edges over many further k-points) and 9 s (bands at 9 k-points) on 16 vCPUs.", "Together these used 9.7 vCPU-minutes."]}}